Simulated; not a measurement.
{"formula": "SrCeAg2F8", "space_group": "Pmmm", "property": "band gap", "method": {"name": "HSE06, without phonons or spin–orbit coupling, but for the values that name the coupling", "program": "dft", "known_error": "In our three tests on gaps that end in an empty f level, HSE06 without spin–orbit coupling lay 0 to 1.1 eV above the measured optical gap."}, "notes": ["The change that spin–orbit coupling makes to the gap is from HSE06 made self-consistent with it.", "Coordinates of k are in the reciprocal axes of the conventional cell."], "values": {"band_gap_eV": 1.67, "gap_type": "direct", "valence_top_at": "zone-boundary point k = (0.5, 0, 0)", "conduction_bottom_at": "zone-boundary point k = (0.5, 0, 0)", "least_direct_gap_eV": 1.67, "band_gap_with_spin_orbit_eV": 1.51, "least_direct_gap_with_spin_orbit_eV": 1.51}, "structure": {"cell": {"a": 3.988, "b": 5.766, "c": 8.021}, "sites": [["Ag", "2q", 0, 0, 0.2347], ["Sr", "1f", 0.5, 0.5, 0], ["Ce", "1h", 0.5, 0.5, 0.5], ["F", "2m", 0, 0.2568, 0], ["F", "2n", 0, 0.2822, 0.5], ["F", "4v", 0.5, 0.2716, 0.2768]], "relaxed_in": "r²SCAN", "starting_structure": "a calculated one from the Alexandria database"}, "ground_state": {"method": "r²SCAN", "program": "dft", "energy_above_hull_meV_per_atom": 25, "band_gap_eV": 0.39, "magnetic_order": "none"}, "notes_on_the_results": {"notes": ["The conduction bands are as low at the zone-boundary point k = (0.5, 0.5, 0.5), to within 0.01 eV."]}, "run_times": {"this_property": ["HSE06 single point with band energies, 2 runs (12 atoms): 68 s (108 k-points, bands at 6 k-points) and 69 s (72 k-points, bands at 4 k-points) on 16 vCPUs.", "r²SCAN+SOC single point with band energies (12 atoms, 105 k-points, with a search for the band edges over many further k-points): 13 s on 16 vCPUs (Intel Xeon).", "HSE06+SOC single point with band energies (12 atoms, 72 k-points, bands at 1 k-point): 4.4 min on 32 vCPUs (Intel Xeon).", "Together these used 3.0 vCPU-hours."]}}